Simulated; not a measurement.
{"formula": "Sr2Au2BiSb", "space_group": "P-6m2", "property": "band gap", "method": {"name": "HSE06, without phonons or spin–orbit coupling, but for the values that name the coupling", "program": "dft", "known_error": "In our tests HSE06 closed several narrow gaps, of up to 0.3 eV, and an optical one of 0.75 eV. A zero can also be false where the real crystal has a lower symmetry."}, "caution": "The crystal's structure or ground state is in some doubt; see the notes after the results.", "values": {"band_gap_eV": 0.0, "band_gap_with_spin_orbit_eV": 0.0}, "structure": {"cell": {"a": 4.769, "c": 8.685}, "sites": [["Sr", "2g", 0, 0, 0.2457], ["Au", "1c", "1/3", "2/3", 0], ["Au", "1f", "2/3", "1/3", 0.5], ["Bi", "1d", "1/3", "2/3", 0.5], ["Sb", "1e", "2/3", "1/3", 0]], "relaxed_in": "r²SCAN+rVV10", "starting_structure": "a calculated one from the Open Quantum Materials Database"}, "ground_state": {"method": "r²SCAN+rVV10", "program": "dft", "energy_above_hull_meV_per_atom": 6, "band_gap_eV": 0.0, "band_gap_with_spin_orbit_eV": 0.0, "magnetic_order": "none"}, "notes_on_the_results": {"notes": ["The valence and conduction bands overlap, by at least 0.23 eV.", "When HSE06 is made self-consistent with spin–orbit coupling, any gap is still under 0.05 eV.", "The remaining notes are on the crystal's structure and ground state.", "The ground state's bands, in r²SCAN+rVV10, touch or overlap only slightly, and that functional can close a real gap."]}, "run_times": {"this_property": ["HSE06 single point with band energies (6 atoms, 108 k-points, bands at 6 k-points): 36 s on 16 vCPUs (AMD EPYC).", "HSE06+SOC single point with band energies (6 atoms, 108 k-points, bands at 2 k-points): 3.8 min on 16 vCPUs (AMD EPYC).", "Together these used 70 vCPU-minutes."]}}